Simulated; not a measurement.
{"formula": "La2ScS3", "space_group": "P-3m1", "property": "plasma frequency and Fermi velocity", "method": {"name": "r²SCAN", "program": "The DFT code and BoltzTraP2 26.3.1", "known_error": "In our tests on 28 metals, its plasma frequencies missed the measured ones by 13% in the median and were mostly too high, most of all in the magnets Fe and FeSn, at 1.7 and 2.6 times the measured."}, "notes": ["BoltzTraP2 interpolated the bands from 3297 irreducible k-points. The sums over the Fermi surface are at 300 K, without spin–orbit coupling. The plasma frequency is Drude's, unscreened. All electrons are taken to have one mean free path λ, which isn't calculated. Correlations that make electrons heavier are left out."], "structure": {"cell": {"a": 3.967, "c": 10.006}, "sites": [["La", "2d", "1/3", "2/3", 0.3223], ["Sc", "1a", 0, 0, 0], ["S", "1b", 0, 0, 0.5], ["S", "2d", "1/3", "2/3", 0.8628]], "relaxed_in": "r²SCAN", "starting_structure": "a calculated one from the Open Quantum Materials Database"}, "values": {"plasma_frequency_eV": 5.07, "rms_fermi_velocity_1e5_m_per_s": 6.43, "resistivity_times_mean_free_path_1e-16_ohm_m2": 13.2, "lowest_plasma_frequency_eV": 4.77, "highest_plasma_frequency_eV": 5.62, "resistivity_times_mean_free_path_along_best_axis_1e-16_ohm_m2": 11.3, "resistivity_times_mean_free_path_along_worst_axis_1e-16_ohm_m2": 14.5}, "ground_state": {"method": "r²SCAN", "program": "dft", "energy_above_hull_meV_per_atom": 46, "magnetic_order": "none"}, "notes_on_the_results": {"notes": ["The plasma frequency is 4.77 eV in the ab plane and 5.62 along c, with a root mean square of 5.07. On their own k-mesh, these sums have 0.54 states per eV and atom at the Fermi level.", "The resistivity times λ is 14.5 × 10⁻¹⁶ Ω m² in the ab plane and 11.3 along c, with a harmonic mean of 13.2."]}, "run_times": {"this_property": ["r²SCAN single point with band energies, 2 runs (6 atoms, 400 k-points): 13 s (bands at 69 k-points) and 15 s (bands at 204 k-points) on 4 vCPUs (AMD EPYC).", "r²SCAN single point with band energies, 8 runs (6 atoms, 400 k-points): from 6 s (bands at 320 k-points) to 18 s (bands at 1,649 k-points) on 16 vCPUs (AMD EPYC), summing to 85 s.", "BoltzTraP2, band interpolation and Boltzmann transport, 4 runs (6 atoms, 5 bands): from 6 s (69 irreducible k-points) to 10 s (1,103 irreducible k-points) on 4 vCPUs (AMD EPYC), summing to 30 s.", "BoltzTraP2, band interpolation and Boltzmann transport (6 atoms, 5 bands, 3,297 irreducible k-points): 43 s on 32 vCPUs (AMD EPYC).", "Together these used 49 vCPU-minutes."]}}